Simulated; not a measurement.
{"series": "Core levels after adsorption of oxidants on Ru(0001), with a quarter layer of O in hcp hollows (2×2)", "what_changes": "the oxidant", "about": "These values are gathered from the members' own records, and the series may have further members that aren't given here. A pair of members is compared in the methods that have both. The methods disagree on it if two put it in opposite orders, each by more than any stated margin, and it's otherwise too close to tell if one is within that margin. Signs are counted likewise. A percentage is null where the mean size is within the margin. Agreement between methods doesn't show that they're right.", "quantities": [{"quantity": "O 1s binding energy from the Fermi level, in eV", "methods_and_checks": ["Plane-wave PAW DFT in VASP 6.6.1, as the difference of total energies with and without a core hole, corrected on a surface for the hole's periodic images. Each functional takes the same structure, which r²SCAN+rVV10 in our DFT code relaxed, mostly from a learned potential's proposal. Each element's binding energies are tied to one measured line, so the functionals' agreement on their size shows little, and it's their changes between members that test them. The runs have a frozen core, and on our test molecules r²SCAN's 2p shifts of Al, Si, P and S were on average 6 to 7% larger than all-electron PySCF's, by up to 0.6 eV, and some metals' were off by as large a share or more. A small shift whose initial- and final-state parts nearly cancel can be off by a larger one. A member with unlike atoms of an element gives the sort that its note names. Unless the quantity names an element, that atom can be of another element from one member to the next, as the one that binds comes first. Outside metals each face has its own zero, its vacuum level, so a change of binding energy between faces includes that of their potentials, and spectra wouldn't show it as it stands. Members can differ in their site and coverage, and their own records have the known errors."], "members": [{"member": "H2O", "note": "1s of O in H2O, bonded to 2 H, and to Ru of the surface", "r²SCAN": 533.67, "RPBE": 533.6, "PBEsol": 533.54}, {"member": "O2", "note": "1s of O in O2, bonded to O, and to 2 Ru of the surface", "r²SCAN": 531.12, "RPBE": 531.24, "PBEsol": 531.45}, {"member": "O3", "note": "1s of O in O3, bonded to O, and to 2 Ru of the surface", "r²SCAN": 531.15, "RPBE": 531.21, "PBEsol": 531.43}, {"member": "N2O", "note": "1s of O in N2O, bonded to N", "r²SCAN": 533.45, "RPBE": 533.36, "PBEsol": 533.38}, {"member": "CO2", "note": "1s of O in CO2, bonded to C, and to Ru of the surface", "r²SCAN": 534.37, "RPBE": 534.15, "PBEsol": 534.16}], "agreement": {"margin": 0.1, "all methods": {"on_each_member's_sign": {"agree": 5, "disagree": 0}, "on_each_pair's_order": {"agree": 9, "disagree": 0, "too_close_to_tell": 1}}, "RPBE against r²SCAN": {"on_each_member's_sign": {"agree": 5, "disagree": 0}, "on_each_pair's_order": {"agree": 9, "disagree": 0, "too_close_to_tell": 1}, "mean_difference": -0.04, "mean_absolute_difference_as_percent_of_the_mean_size": 0.0, "mean_absolute_difference_in_changes_between_members_as_percent_of_their_mean_size": 9.2}, "PBEsol against r²SCAN": {"on_each_member's_sign": {"agree": 5, "disagree": 0}, "on_each_pair's_order": {"agree": 9, "disagree": 0, "too_close_to_tell": 1}, "mean_difference": 0.04, "mean_absolute_difference_as_percent_of_the_mean_size": 0.0, "mean_absolute_difference_in_changes_between_members_as_percent_of_their_mean_size": 16.5}}}, {"quantity": "shift of the named atom's line from the free molecule's, in eV", "methods_and_checks": ["Plane-wave PAW DFT in VASP 6.6.1, as the difference of total energies with and without a core hole, corrected on a surface for the hole's periodic images. Each functional takes the same structure, which r²SCAN+rVV10 in our DFT code relaxed, mostly from a learned potential's proposal. Each element's binding energies are tied to one measured line, so the functionals' agreement on their size shows little, and it's their changes between members that test them. The runs have a frozen core, and on our test molecules r²SCAN's 2p shifts of Al, Si, P and S were on average 6 to 7% larger than all-electron PySCF's, by up to 0.6 eV, and some metals' were off by as large a share or more. A small shift whose initial- and final-state parts nearly cancel can be off by a larger one. A member with unlike atoms of an element gives the sort that its note names. Unless the quantity names an element, that atom can be of another element from one member to the next, as the one that binds comes first. Outside metals each face has its own zero, its vacuum level, so a change of binding energy between faces includes that of their potentials, and spectra wouldn't show it as it stands. Members can differ in their site and coverage, and their own records have the known errors."], "members": [{"member": "H2O", "note": "1s of O in H2O, bonded to 2 H, and to Ru of the surface; counted from free H2O's O bonded to 2 H", "r²SCAN": -1.02, "RPBE": -1.28, "PBEsol": -1.06}, {"member": "O3", "note": "1s of O in O3, bonded to O, and to 2 Ru of the surface; counted from free O3's O bonded to O", "r²SCAN": -5.39, "RPBE": -5.34, "PBEsol": -5.04}, {"member": "N2O", "note": "1s of N in N2O, bonded to N, and to Ru of the surface; counted from free N2O's N bonded to N", "r²SCAN": -2.78, "RPBE": -2.93, "PBEsol": -2.7}, {"member": "CO2", "note": "1s of O in CO2, bonded to C, and to Ru of the surface; counted from free CO2's O bonded to C", "r²SCAN": -1.87, "RPBE": -2.09, "PBEsol": -1.96}], "agreement": {"margin": 0.1, "all methods": {"on_each_member's_sign": {"agree": 4, "disagree": 0}, "on_each_pair's_order": {"agree": 6, "disagree": 0}}, "RPBE against r²SCAN": {"on_each_member's_sign": {"agree": 4, "disagree": 0}, "on_each_pair's_order": {"agree": 6, "disagree": 0}, "mean_difference": -0.145, "mean_absolute_difference_as_percent_of_the_mean_size": 6.1, "mean_absolute_difference_in_changes_between_members_as_percent_of_their_mean_size": 7.1}, "PBEsol against r²SCAN": {"on_each_member's_sign": {"agree": 4, "disagree": 0}, "on_each_pair's_order": {"agree": 6, "disagree": 0}, "mean_difference": 0.075, "mean_absolute_difference_as_percent_of_the_mean_size": 5.1, "mean_absolute_difference_in_changes_between_members_as_percent_of_their_mean_size": 10.3}}}, {"quantity": "shift from the substrate's own line, of a surface atom that the species has changed, in eV", "methods_and_checks": ["Plane-wave PAW DFT in VASP 6.6.1, as the difference of total energies with and without a core hole, corrected on a surface for the hole's periodic images. Each functional takes the same structure, which r²SCAN+rVV10 in our DFT code relaxed, mostly from a learned potential's proposal. Each element's binding energies are tied to one measured line, so the functionals' agreement on their size shows little, and it's their changes between members that test them. The runs have a frozen core, and on our test molecules r²SCAN's 2p shifts of Al, Si, P and S were on average 6 to 7% larger than all-electron PySCF's, by up to 0.6 eV, and some metals' were off by as large a share or more. A small shift whose initial- and final-state parts nearly cancel can be off by a larger one. A member with unlike atoms of an element gives the sort that its note names. Unless the quantity names an element, that atom can be of another element from one member to the next, as the one that binds comes first. Outside metals each face has its own zero, its vacuum level, so a change of binding energy between faces includes that of their potentials, and spectra wouldn't show it as it stands. Members can differ in their site and coverage, and their own records have the known errors."], "members": [{"member": "H2O", "note": "3d5/2 of surface Ru bonded to 9 Ru, and to O of the species", "r²SCAN": -0.3, "RPBE": -0.28, "PBEsol": -0.25}, {"member": "O2", "note": "3d5/2 of surface Ru bonded to 9 Ru, and to O of the species", "r²SCAN": -0.2, "RPBE": -0.18, "PBEsol": -0.17}, {"member": "O3", "note": "3d5/2 of surface Ru bonded to 9 Ru, and to O of the species", "r²SCAN": -0.07, "RPBE": -0.06, "PBEsol": -0.04}, {"member": "N2O", "note": "3d5/2 of surface Ru bonded to 9 Ru, and to N of the species", "r²SCAN": -0.26, "RPBE": -0.23, "PBEsol": -0.21}, {"member": "CO2", "note": "3d5/2 of surface Ru bonded to 9 Ru, and to O of the species", "r²SCAN": -0.41, "RPBE": -0.39, "PBEsol": -0.35}], "agreement": {"margin": 0.1, "all methods": {"on_each_member's_sign": {"agree": 4, "disagree": 0, "too_close_to_tell": 1}, "on_each_pair's_order": {"agree": 6, "disagree": 0, "too_close_to_tell": 4}}, "RPBE against r²SCAN": {"on_each_member's_sign": {"agree": 4, "disagree": 0, "too_close_to_tell": 1}, "on_each_pair's_order": {"agree": 7, "disagree": 0, "too_close_to_tell": 3}, "mean_difference": 0.02, "mean_absolute_difference_as_percent_of_the_mean_size": 8.1, "mean_absolute_difference_in_changes_between_members_as_percent_of_their_mean_size": 5.1}, "PBEsol against r²SCAN": {"on_each_member's_sign": {"agree": 4, "disagree": 0, "too_close_to_tell": 1}, "on_each_pair's_order": {"agree": 6, "disagree": 0, "too_close_to_tell": 4}, "mean_difference": 0.044, "mean_absolute_difference_as_percent_of_the_mean_size": 17.7, "mean_absolute_difference_in_changes_between_members_as_percent_of_their_mean_size": 10.3}}}]}